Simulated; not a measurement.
{"material": "amorphous SiO₂/largely crystalline HfO₂ with an oxide layer of 75% Sn and 25% Nd", "family": "dipole layers between amorphous silica and largely crystalline hafnia", "design": {"dopant": "Sn", "codopant": "Nd", "share": 25}, "added_cations_1e14_per_cm2": {"Nd": 1.81, "Sn": 5.44}, "method": "Learned potentials made this structure. NEP89 quenched the two films, and PET-MAD relaxed them, and then, with every mass set to 25 u, melted the middle of the stack at 5000 K, held it at 3200 K for 4.5 ps, cooled it to 1400 K in 9 ps and then to 100 K, and relaxed it. r²SCAN in our DFT code at 500 eV (PAW, Γ point, dipole correction) then relaxed it for up to 12 steps, towards 0.12 eV/Å. Atoms tagged 0 stayed where the potentials put them, and those tagged 2 moved as one body. The undoped stacks' and crystalline oxides' values were calculated beforehand in our DFT code, with the same PAW files. A threshold shift is the vacuum step of a blank, which is the same stack with a layer of HfO₂, less this stack's. The learned potential is poor for open 4f shells, so it melted La in place of Nd, and only the DFT relaxation tells the two apart. There Nd is trivalent, with its 4f electrons held in the core, so their levels are left out of the gap.", "check_against_measurements": "This method missed its check: for six elements, differences between mean shifts were 0.32 V off, where 0.25 was allowed and predicting no change gives 0.44. That supports a large change's direction, and not its size. The other quantities are unchecked. No measured shift was compared for Nd. No measured shift was compared for Sn.", "limits": "There is no silicon channel, gate metal or fixed charge, and the layer was put at the interface by hand. The potentials have no explicit long-range electrostatics. PET-MAD's energies favour large dipoles more than r²SCAN's do, so it probably exaggerates differences between layers. The slab's free faces can set its gap. The melt's height is fixed by an assumed volume for each oxide, which the added thickness mostly repeats.", "note": "This is one small glass. Its step scatters from glass to glass by 0.6 to 1.2 V, depending on the layer, so only the mean of many is a prediction. A state's shares are as our DFT code divides it among the atoms, and another division would give other shares.", "caution": "Some of these results are doubtful; see the notes after them.", "zero_of_the_shifts": "The blank only adds HfO₂ to HfO₂, which should shift nothing, yet its vacuum step lies 0.26 ± 0.05 V from that of the stack with no layer, for an unknown cause. So the zero of these shifts is unsure by about that much, and those from the blank were mostly more negative than the measured ones. This layer's mean shift is negative from the blank and positive from the stack with no layer, so the calculation doesn't show which way it moves a threshold.", "threshold_shift_of_all_cells_V": {"mean": -0.174, "standard_error": 0.07, "cells": 122, "mean_from_the_stack_with_no_layer": 0.072}, "r2SCAN": {"vacuum_step_hafnia_less_silica_eV": -1.16, "slab_gap_eV": 3.155, "highest_filled_state_shares": {"O": 0.96, "Si": 0.0, "Hf": 0.03, "Sn": 0.01, "Nd": 0.0}, "lowest_empty_state_shares": {"O": 0.59, "Si": 0.04, "Hf": 0.04, "Sn": 0.32, "Nd": 0.01}, "threshold_shift_V": -0.385, "largest_force_left_eV_per_angstrom": 3.498, "dopants": {"Nd": {"effective_coordination_number": 6.55, "oxygen_bond_angstrom": 2.431, "share_of_its_oxygens_on_Si": 0.29, "share_of_its_oxygens_on_Hf": 0.57}, "Sn": {"effective_coordination_number": 4.84, "oxygen_bond_angstrom": 2.024, "share_of_its_oxygens_on_Si": 0.4, "share_of_its_oxygens_on_Hf": 0.52}}, "Si_O_Si_bridges": 43, "oxygens_on_one_Si": 10, "O_O_bonds": 0}, "structure_from_the_learned_potentials": {"cell_angstrom": [10.5, 10.5, 29.0], "elements": "O Si Si Si O O O Si O O O O O O O Si O O Si Si O O Si O O Si O O Si O Si O Si O Si O O O Si O O O O O Si Si O O O Si O O O O Si O O Si O O O O O Si O Si O Si Si Si O O O O O Hf O Hf O O Hf Hf Hf Hf Hf O O O Hf O O O O Hf O Hf O O O O O O O O O O O O O Hf O Hf Hf O Hf Hf O O O O Hf Hf O O O Hf O O Hf O Hf Hf Hf O O O Hf O O O O Hf O O O O O O O O O O Sn O Nd Nd O Sn Sn Sn Sn Sn O O O O O", "tags": "11101010011010101100010010001110100001111110111101101010100001010011101011112111111121212122222122121222122212212221111121112221112222112212212111111111111111111111111", "positions_angstrom": [[10.251, 9.552, 14.117], [5.761, 9.927, 9.833], [4.224, 7.128, 14.437], [6.634, 8.382, 7.328], [3.191, 0.147, 14.917], [3.826, 2.789, 8.642], [9.573, 5.621, 13.175], [9.465, 2.589, 8.095], [0.504, 2.255, 7.631], [8.078, 7.732, 12.351], [10.254, 8.502, 10.549], [0.215, 10.23, 7.589], [0.584, 0.465, 16.896], [9.564, 5.928, 5.908], [4.115, 9.592, 9.93], [0.152, 10.073, 5.953], [9.779, 5.934, 16.532], [7.003, 5.33, 11.27], [8.408, 1.641, 5.658], [4.251, 2.934, 7.103], [5.741, 6.997, 7.329], [2.23, 9.73, 11.846], [5.97, 5.375, 7.25], [7.142, 5.053, 6.186], [4.518, 5.398, 10.578], [5.689, 0.572, 5.92], [8.088, 7.968, 6.784], [10.138, 7.206, 8.218], [9.251, 1.778, 11.323], [8.183, 7.015, 9.782], [5.914, 4.684, 10.188], [8.391, 1.663, 7.293], [4.696, 2.073, 9.834], [6.766, 9.087, 8.77], [2.854, 0.858, 5.966], [1.548, 0.157, 5.294], [4.211, 0.313, 5.25], [1.549, 0.556, 9.76], [9.812, 7.184, 9.776], [10.253, 2.712, 12.2], [5.66, 3.153, 10.621], [7.743, 1.814, 12.122], [3.679, 1.41, 10.9], [4.683, 4.481, 6.803], [0.343, 5.867, 12.2], [2.308, 8.227, 12.435], [5.827, 7.576, 10.915], [1.436, 4.707, 12.448], [3.076, 2.492, 6.041], [7.349, 7.003, 11.142], [10.429, 5.918, 10.629], [6.43, 4.784, 8.686], [0.891, 7.41, 12.624], [9.149, 4.119, 7.699], [4.571, 6.718, 11.512], [2.651, 0.53, 7.576], [3.117, 8.168, 13.81], [9.586, 7.378, 6.685], [9.504, 0.503, 5.26], [8.792, 3.213, 5.26], [6.974, 1.133, 5.07], [5.73, 0.962, 9.293], [6.045, 9.573, 6.415], [2.876, 0.024, 10.568], [5.433, 1.809, 6.957], [8.686, 4.574, 6.205], [9.257, 2.308, 9.737], [6.695, 0.554, 12.658], [1.02, 3.245, 13.128], [1.196, 0.878, 8.21], [8.453, 2.916, 20.182], [10.424, 8.464, 5.788], [8.446, 8.147, 20.167], [0.532, 3.556, 14.658], [1.379, 2.57, 20.308], [4.979, 1.256, 18.303], [10.212, 1.247, 22.115], [3.206, 3.86, 19.746], [4.89, 5.051, 19.925], [5.082, 8.184, 15.346], [3.351, 9.312, 16.298], [10.332, 3.987, 19.802], [10.338, 9.125, 19.852], [6.579, 9.142, 19.814], [6.712, 5.026, 23.504], [1.603, 5.025, 19.701], [4.963, 8.978, 23.868], [7.214, 10.125, 13.865], [4.963, 7.61, 22.398], [7.864, 3.873, 14.951], [3.207, 3.776, 21.918], [6.711, 6.494, 22.109], [10.215, 3.776, 21.921], [10.211, 5.025, 23.506], [3.209, 1.247, 22.112], [6.62, 3.828, 19.78], [4.958, 3.729, 23.868], [1.464, 8.975, 23.87], [3.09, 10.403, 17.956], [10.21, 6.495, 22.113], [6.629, 7.998, 18.128], [1.463, 3.728, 23.88], [1.46, 0.918, 23.93], [8.461, 0.921, 23.929], [8.356, 8.149, 16.038], [8.458, 6.173, 23.927], [6.718, 3.774, 21.92], [4.962, 0.919, 23.922], [5.802, 5.621, 16.708], [4.962, 2.36, 22.397], [6.719, 9.023, 21.914], [1.334, 1.243, 18.542], [1.461, 7.61, 22.395], [1.46, 6.171, 23.927], [8.462, 7.612, 22.396], [8.502, 1.5, 18.139], [4.496, 3.818, 14.173], [4.819, 10.326, 19.812], [1.522, 8.432, 16.257], [1.48, 7.822, 20.15], [10.211, 10.272, 23.501], [3.223, 9.089, 19.695], [1.574, 10.309, 19.95], [10.254, 2.788, 18.172], [3.213, 6.496, 22.113], [6.714, 10.275, 23.5], [10.214, 9.024, 21.914], [7.077, 0.344, 18.979], [8.467, 6.872, 17.977], [4.976, 7.8, 20.262], [1.461, 2.362, 22.404], [8.463, 2.364, 22.402], [3.21, 10.271, 23.499], [8.466, 3.73, 23.879], [7.147, 5.597, 18.949], [4.412, 2.42, 16.298], [3.21, 5.024, 23.504], [6.715, 1.246, 22.11], [10.036, 8.295, 18.019], [4.963, 6.172, 23.93], [8.465, 8.978, 23.871], [5.176, 6.432, 18.461], [3.211, 9.023, 21.913], [6.65, 2.648, 18.106], [3.584, 7.813, 18.056], [5.489, 1.509, 13.206], [8.404, 0.259, 16.518], [5.025, 2.52, 20.214], [9.555, 0.237, 11.432], [3.395, 6.066, 15.306], [9.746, 5.748, 19.068], [2.264, 2.257, 13.184], [6.893, 9.491, 15.819], [5.387, 10.367, 16.758], [1.428, 6.503, 17.841], [6.573, 3.783, 13.246], [3.133, 7.367, 11.341], [4.354, 4.442, 16.134], [3.815, 1.882, 14.383], [10.158, 9.389, 16.124], [9.55, 4.794, 15.002], [9.62, 9.031, 12.383], [3.436, 4.995, 17.859], [3.128, 2.309, 18.483], [6.378, 10.121, 11.35], [9.749, 0.428, 19.271], [4.957, 6.456, 13.097]]}, "structure_after_r2SCAN": {"cell_angstrom": [10.5, 10.5, 29.0], "elements": "O Si Si Si O O O Si O O O O O O O Si O O Si Si O O Si O O Si O O Si O Si O Si O Si O O O Si O O O O O Si Si O O O Si O O O O Si O O Si O O O O O Si O Si O Si Si Si O O O O O Hf O Hf O O Hf Hf Hf Hf Hf O O O Hf O O O O Hf O Hf O O O O O O O O O O O O O Hf O Hf Hf O Hf Hf O O O O Hf Hf O O O Hf O O Hf O Hf Hf Hf O O O Hf O O O O Hf O O O O O O O O O O Sn O Nd Nd O Sn Sn Sn Sn Sn O O O O O", "tags": "11101010011010101100010010001110100001111110111101101010100001010011101011112111111121212122222122121222122212212221111121112221112222112212212111111111111111111111111", "positions_angstrom": [[10.675, 9.559, 13.659], [5.717, 9.896, 9.757], [4.189, 7.2, 14.102], [6.634, 8.382, 7.328], [3.488, 0.311, 14.282], [3.826, 2.789, 8.642], [9.479, 5.114, 13.188], [9.465, 2.589, 8.095], [0.504, 2.255, 7.631], [7.908, 7.506, 12.291], [10.065, 8.375, 10.646], [0.215, 10.23, 7.589], [0.736, 0.76, 16.245], [9.564, 5.928, 5.908], [4.083, 9.519, 9.857], [0.152, 10.073, 5.953], [10.093, 6.071, 16.126], [6.885, 5.26, 11.244], [8.408, 1.641, 5.658], [4.251, 2.934, 7.103], [5.741, 6.997, 7.329], [2.08, 9.611, 11.672], [5.97, 5.375, 7.25], [7.142, 5.053, 6.186], [4.404, 5.324, 10.403], [5.689, 0.572, 5.92], [8.088, 7.968, 6.784], [10.138, 7.206, 8.218], [9.439, 1.729, 11.19], [8.037, 6.963, 9.66], [5.818, 4.598, 10.158], [8.391, 1.663, 7.293], [4.676, 2.012, 9.806], [6.766, 9.087, 8.77], [2.854, 0.858, 5.966], [1.548, 0.157, 5.294], [4.211, 0.313, 5.25], [1.541, 0.6, 9.751], [9.663, 7.122, 9.757], [10.523, 2.444, 12.146], [5.642, 3.067, 10.598], [7.941, 1.926, 11.935], [3.728, 1.27, 10.876], [4.683, 4.481, 6.803], [0.14, 5.718, 12.154], [2.051, 8.112, 12.29], [5.687, 7.52, 10.656], [1.387, 4.683, 12.169], [3.076, 2.492, 6.041], [7.174, 6.911, 11.008], [10.14, 5.799, 10.606], [6.43, 4.784, 8.686], [0.748, 7.176, 12.622], [9.149, 4.119, 7.699], [4.389, 6.697, 11.259], [2.651, 0.53, 7.576], [3.005, 8.208, 13.594], [9.586, 7.378, 6.685], [9.504, 0.503, 5.26], [8.792, 3.213, 5.26], [6.974, 1.133, 5.07], [5.681, 0.916, 9.196], [6.045, 9.573, 6.415], [2.842, -0.062, 10.52], [5.433, 1.809, 6.957], [8.686, 4.574, 6.205], [9.37, 2.378, 9.702], [6.991, 0.579, 12.414], [1.279, 3.221, 12.894], [1.196, 0.878, 8.21], [8.604, 3.172, 19.524], [10.424, 8.464, 5.788], [8.579, 8.437, 19.53], [1.049, 3.447, 14.503], [1.471, 2.814, 19.659], [5.12, 1.494, 17.734], [10.355, 1.493, 21.48], [3.353, 4.13, 19.162], [5.067, 5.309, 19.374], [5.116, 8.28, 14.922], [3.482, 9.529, 15.708], [10.467, 4.243, 19.189], [10.472, 9.472, 19.242], [6.736, 9.432, 19.198], [6.855, 5.272, 22.869], [1.737, 5.262, 19.119], [5.106, 9.224, 23.233], [7.785, 10.024, 13.396], [5.106, 7.856, 21.763], [8.357, 3.299, 15.227], [3.351, 4.021, 21.283], [6.855, 6.74, 21.474], [10.358, 4.021, 21.286], [10.354, 5.27, 22.872], [3.353, 1.492, 21.478], [6.771, 4.08, 19.161], [5.102, 3.975, 23.233], [1.608, 9.221, 23.235], [3.25, 10.682, 17.366], [10.354, 6.74, 21.478], [6.806, 8.333, 17.42], [1.607, 3.974, 23.245], [1.604, 1.163, 23.295], [8.605, 1.167, 23.294], [8.591, 8.182, 15.481], [8.601, 6.419, 23.292], [6.862, 4.019, 21.286], [5.106, 1.165, 23.287], [5.962, 5.831, 16.099], [5.106, 2.606, 21.762], [6.862, 9.269, 21.28], [1.512, 1.498, 17.888], [1.604, 7.855, 21.76], [1.604, 6.417, 23.292], [8.606, 7.858, 21.761], [8.618, 1.799, 17.38], [5.114, 3.95, 13.77], [4.973, 10.57, 19.238], [1.692, 8.688, 15.852], [1.616, 8.106, 19.514], [10.355, 10.518, 22.866], [3.367, 9.354, 19.082], [1.719, 10.585, 19.319], [10.353, 3.193, 17.393], [3.357, 6.741, 21.478], [6.857, 10.521, 22.865], [10.357, 9.27, 21.279], [7.229, 0.641, 18.365], [8.688, 7.081, 17.441], [5.172, 8.049, 19.619], [1.604, 2.608, 21.769], [8.607, 2.61, 21.767], [3.354, 10.517, 22.864], [8.61, 3.975, 23.244], [7.273, 5.882, 18.34], [4.475, 2.607, 15.838], [3.354, 5.27, 22.87], [6.859, 1.492, 21.475], [10.209, 8.557, 17.469], [5.107, 6.417, 23.295], [8.608, 9.224, 23.236], [5.309, 6.668, 17.882], [3.354, 9.269, 21.278], [6.746, 2.926, 17.478], [3.738, 8.056, 17.496], [5.967, 1.52, 13.22], [8.56, 0.293, 16.012], [5.188, 2.771, 19.602], [9.392, 0.151, 11.156], [3.365, 6.076, 14.909], [9.883, 6.043, 18.636], [2.69, 2.516, 12.737], [7.041, 9.426, 15.563], [5.556, 10.578, 16.178], [1.595, 6.81, 17.358], [7.312, 3.724, 13.243], [2.907, 7.265, 11.172], [4.507, 4.603, 15.653], [4.153, 2.069, 13.916], [10.348, 9.6, 15.608], [9.968, 4.384, 15.161], [9.18, 9.08, 12.356], [3.632, 5.267, 17.368], [3.274, 2.579, 17.927], [6.407, 10.135, 11.228], [9.928, 0.776, 18.563], [4.897, 6.56, 12.805]]}, "notes_on_the_results": {"known_limit": "Where our DFT code holds a lanthanide's 4f shell in the core, it uses pslibrary's PAW files with an added f projector. That projector was set by agreement with VASP, so a repeat in VASP isn't wholly independent. "}, "run_times": ["melt and quench of 2 cells with the learned potential PET-MAD, 64 runs (167 atoms): 2,183 to 5,127 s each on 4 vCPUs (AMD EPYC, Intel Xeon).", "r²SCAN relaxation in our DFT code, 128 runs (167 atoms): 126 to 1,354 s each on 16 vCPUs (AMD EPYC, Intel Xeon).", "HSE06 single point in our DFT code, 3 runs (167 atoms): 932 to 1,155 s each on 16 vCPUs (Intel Xeon)."]}